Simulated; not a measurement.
{"formula": "TiTaPd2", "space_group": "P4/mmm", "property": "optical response and colour of a metal", "method": {"name": "r²SCAN", "program": "dft", "known_error": "In our tests on 21 metals, its reflectance near 633 nm missed the measured one by 4 percentage points in the median, but by 19 to 28 in copper, TiN and AuAl₂, and in an earlier test by 38 in VN."}, "notes": ["The spectrum is that of independent particles, without local fields or spin–orbit coupling. The free electrons' damping isn't calculated, but taken as 0.1 eV. The transitions between bands are smeared by 0.1 eV, and their lifetimes, which would smooth peaks and dips, are left out.", "A reflectance is a flat surface's at normal incidence, and the colour is that of its mirror reflection in daylight. They and ε are means over polarisations. The film is free-standing and has that mean ε, and the sunlight is AM1.5G. The sphere is far smaller than the wavelength, and a value for a range is a mean over photon energy. The dip is the lowest clear local minimum from 390 to 750 nm, and its place is only rough.", "These are the figures of the magnetic order that is given, and can change much with that order. The plasma energy and colour can be far off if the moments are false.", "The lowest plasmon is taken as the first energy at which ε₁ rises through zero with an ε₂ under 2, or under 5 if that zero is sharp. The strongest peak of energy loss can lie far higher. Over 8 eV ε₁ often grazes zero, so the plasmon can be many eV wide, and another zero could have counted. Its energy hasn't been tested against measurement.", "The remaining notes are on the crystal's structure and ground state.", "r²SCAN can give a metal moments that are too large, or that the real one lacks, and can choose the wrong order."], "caution": "The crystal's structure or ground state is in some doubt; see the notes after the results.", "values": {"unscreened_plasma_energy_of_free_electrons_eV": 5.48, "least_unscreened_plasma_energy_over_polarisations_eV": 4.92, "polarisation_of_plasmon_and_onset": "across c", "lowest_plasmon_eV": 12.59, "interband_onset_eV": null, "reflectance_percent": {"450 nm": 45, "550 nm": 56, "633 nm": 64, "650 nm": 65}, "permittivity_at_633_nm": {"ε1": -11, "ε2": 17}, "dip_in_reflectance": {"wavelength_nm": 420, "reflectance_percent": 43}, "interband_ε2": {"0.5 eV": 65, "0.75 eV": 45, "1 eV": 40, "1.25 eV": 34, "1.5 eV": 29, "2 eV": 16, "3 eV": 12, "5 eV": 12}, "plasmonic_quality_−ε1/ε2_at_633_nm": 0.62, "colour_CIELAB": {"L*": 80, "a*": 2, "b*": 11, "C*": 11}, "sunlight_absorbed_by_an_opaque_piece_percent": 35, "daylight_through_a_10_nm_film_percent": 29, "width_of_hyperbolic_range_eV": 0.0, "absorption_of_a_small_sphere_in_water_um2_per_um3": {"400 to 700 nm": 18, "700 to 1350 nm": 4.3}, "mean_interband_ε2_from_800_to_2500_nm": 40}, "structure": {"cell": {"a": 2.813, "c": 7.953}, "sites": [["Ti", "1a", 0, 0, 0], ["Ta", "1b", 0, 0, 0.5], ["Pd", "2h", 0.5, 0.5, 0.2447]], "relaxed_in": "r²SCAN", "starting_structure": "a calculated one from the Alexandria database"}, "ground_state": {"method": "r²SCAN", "program": "dft", "energy_above_hull_meV_per_atom": 83, "magnetic_order": "antiferromagnetic", "kind_of_order_is_decided_in_this_method": false}, "notes_on_the_results": {"notes": ["The free electrons' plasma energy is 5.48 eV (5.7 across c and 4.9 along c). The plasmon is given for light polarised across c, where the crystal conducts best. That polarisation's ε₁ first rises through zero at 2.85 eV, but with an ε₂ of 12 that is too damped to count as a plasmon. The lowest zero that is sharp, or has little loss, is the plasmon at 12.59 eV.", "Up to 8 eV, the mean ε₂ of the transitions between bands has a local peak of 14 at 3.4 eV. For light polarised across c, the ε₂ of the transitions between bands is already over 1 at 0.3 eV, the lowest energy that is looked at, so no onset is given. A clear window, in which it stays under 1 just above the plasmon, is looked for only where the plasmon lies under 5 eV.", "At 633 nm, by axis, ε is −14 + 20i across c and −3.4 + 11i along c. Depending on the polarisation, it reflects 70% across c and 52% along c, a contrast of 18 points.", "The absorption of a small sphere of it in water has no strong, clear peak between 0.5 and 5 eV, but rises to 46 μm² per μm³ by 5 eV. The sphere's plasmon needs ε₁ near −3.5 and a small ε₂.", "From 3.32 eV to 5.00 eV, ε₁ is negative for one polarisation and positive for another, and that is the widest of several such stretches. But to count as hyperbolic it has to be larger in size than ε₂ in both, and no such range is 0.05 eV wide. Within that stretch it comes nearest at 4.63 eV, where ε is −3.3 + 12i across c and 3.6 + 13i along c.", "The remaining notes are on the crystal's structure and ground state.", "The magnetic order is undecided, since the lowest states are too close to rank with confidence."]}, "run_times": {"this_property": ["r²SCAN single point with independent-particle optics (8 atoms, 1,728 k-points, 432-point k-mesh for the optics, 142 bands, k·p interpolation between the k-points, spin-polarised): 75 s on 16 vCPUs (AMD EPYC)."]}}